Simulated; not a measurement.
{"title": "A matched pair for the selective deposition of Mo: Mo(CO)₆, with benzaldehyde as the inhibitor, on Mo(110) and on Si₃N₄", "precursor": "Mo(CO)₆ [hexacarbonylmolybdenum]", "inhibitor": "benzaldehyde", "co-reactant": "H₂ [hydrogen]", "series": ["Selective deposition: Mo(CO)₆ [hexacarbonylmolybdenum], after each inhibitor, on two surfaces. The first is bare Mo(110), and the second is amorphous Si₃N₄ with 4.3 NH₂ and 4.3 NH per nm²"], "method": "Plane-wave PAW DFT, on periodic slabs. Learned potentials quenched any glass and proposed the poses and paths, and r²SCAN+rVV10 refined the lowest, so it gives the structures, bond lengths and charges. The other functionals' energies are single points on those structures, with hybrids only where the slab has a gap. A lower pose or path may exist, and only a few sorts of first reaction were searched. On a layer those were up to three sorts at what is left of the surface, and one attack on the inhibitor.", "known_errors": "Such calculations failed our test of whether they predict a measured selectivity. A kinetic rule, which we fixed beforehand, turned their energies into a call of growth on one surface, on the other, or with no selectivity. It was right for 22 of 50 published cases (44%), where always saying “no selectivity” is right for 25. Of the 25 selective cases it got 6 and had 3 backwards, and it called 9 of the other 25 selective. Where all the functionals agreed it was right for 19 of 38. On 24 further cases it got 11, as does that same guess. This tests the slabs, the energies and that rule together, and says nothing of any one energy's accuracy. The simpler comparisons of rates that are given here weren't tested themselves, and neither they nor the methods' agreement should be read as a forecast of whether or where a film grows. Each surface is one small, ideal patch, which is taken to stay as it is. A rate is that of the most reactive site that was found, however scarce, so a face with few such sites can seem as reactive as one with many. Steps, grain boundaries, dirt, later reactions, the precursor's decomposition in the gas and the growth of nuclei are left out, so a ratio of first steps' rates isn't a film's selectivity. This method's transition states missed our check against measurements: r²SCAN+rVV10 put 18 of 19, mostly of small molecules on silicon and metals, lower against the gas than experiments do, and was off by 0.38 eV on average (76% of their mean size, or 3.7 decades in a rate at 250 °C), and rev-vdW-DF2 by 0.30 eV (59%). A second check judged r²SCAN+rVV10's mean errors by pass marks that we fixed beforehand. Its measurements are mostly of small molecules, and its desorptions mostly of weakly bound ones, near 200 K. The 55 free-energy barriers to desorption from metals were 22% off, mostly too high, which passes, but is no better than guessing one value for all (rev-vdW-DF2 was 30% off, mostly too low, and misses). Without Au and Ag r²SCAN+rVV10's error is 32%, which would miss. The 31 on bare oxides and graphite were 18% off, which passes (rev-vdW-DF2 was 29% off, and misses). The 20 prefactors of desorption were 1.5 decades off, mostly too high, which only just passes, but is no better than guessing one value for all. The 16 free-energy barriers to a first reaction on metals were 26% off, mostly too low, which misses (rev-vdW-DF2 was 26% off, mostly too low, and misses). The 14 free-energy barriers to a layer's decomposition on metals were 51% off, mostly too high, which misses, and is no better than guessing one value for all (rev-vdW-DF2 was 50% off, and misses). The worst was four times too high, in a perfect layer that left its fragments no free site, and 3 more layers gave no value. The 10 chances that a precursor reacts at a collision were 4.2 decades off, too high in 8, which misses, and is no better than guessing one value for all (rev-vdW-DF2 was 4.0 decades off, too high in 8, and misses). About half of those references are our estimates from the dose that saturates a face, whereas the calculation is for its best site. The 12 chances that H₂ or CH₄ reacts at a collision with a metal were 1.6 decades off, too high in 12, which passes (rev-vdW-DF2 was 1.0 decades off, too high in 10, and passes). The 43 full layers' densities were 27% off, which misses. On metals the outcome was right for 42 of 43 molecules that react on heating, and 18 of 27 that leave whole, which misses. Another 5 of its slowest cases hadn't ended. No rate was checked for a precursor of Mo, Ru or Hf, on a native oxide, or for any precursor on a layer. The Si₃N₄ slab isn't in its lowest form. The values here count from the slab as it was prepared, unless they say otherwise.", "definitions": "Energies are electronic ones, in eV, with no zero-point term. A binding energy, a top and a reaction energy count from the surface and the molecule apart, and are negative where they lie lower. A reaction's top is its highest saddle, or what stands in for one, and its products may lie higher still. Its barrier is that top above the whole molecule's bound state, as it's given. No barrier was searched between that state and the gas or a path's start, so the desorption barrier is taken as the binding's size. A reaction's values are those of the site where its path was followed, and its product may lie lower at another. A table of the fastest reaction's rates takes each method's own fastest at each temperature. But on a layer each reaction's way in from the gas was followed too, and gives the top where it's the harder step. A layer's loss counts from the intact layer, with any co-reactant apart. It's that of one of the better-held molecules, so a weaker one may go sooner, and the last ones later. A method that has no value for it is given r²SCAN+rVV10's in the fates. Those and the uptakes are a freshly dosed layer's, before any co-reactant. A star marks what is bound to the surface, and ·H a molecule or ligand that has taken up a hydrogen.", "rates": {"about": "Rates are by transition-state theory, from each named method's energies on r²SCAN+rVV10's structures, with a value for each temperature. The spread is the range of the methods' logarithms. rev-vdW-DF2 and optB88-vdW are close kin, so their agreement shows little. Gases are ideal, with their translation, rigid rotation, symmetry number and spin. Calculated vibrations are r²SCAN+rVV10's harmonic ones, of the whole molecule and of the surface's light atoms that it engages. A small imaginary one counts as real, and any under 50 cm⁻¹ is raised to that. Estimated vibrations come from a rule of ours, which turns a gas's rigid motions into soft vibrations and is fitted to calculated ones, so their prefactors are only typical ones. On 919 calculated states, most of them outside that fit, it misses the free energy's thermal part by 12% on average (about 13-fold in a rate at 280 °C), and by far more with bulky ligands, so it's shifted to match a like calculated state where there is one. For a bulky precursor that is bonded or reacting on an insulator's layer, that shift instead comes from fits of ours to how tightly its structure is held, made on about 4,000 calculated states. With each face left out in turn, they miss those states' thermal part by 5% on average (about threefold in a rate at 250 °C). They're less sure in the most crowded states, and at a top that is no saddle. On a conductor's layer the same fits are used, and are less sure, since they were made on insulators. They're corrected there by half of their mean miss on the clean face, for that precursor or else for others. Every site is taken to cover 0.2 nm², to match the calculated one, to ignore its neighbours and to trap each molecule that strikes it while it's empty. Desorption follows from that by detailed balance. “At once” marks a constant over kT/h, about 10¹³ s⁻¹, where this theory fails and no spread is given. A reaction's rate is how fast an unreacted site is converted for good, if that were its only reaction. A product can fall back until its by-product leaves, or until a further step uses it up, which is assumed to take a second. Only the time that a site spends unreacted is counted, so a rate can exceed that step's. A reaction with no barrier, whose product lies below the bound molecule, is taken straight from the gas, with no wait as that molecule, so its rate is an upper limit. A layer's group that leaves as a molecule counts as lost only once it's in the gas. An H atom that splits off an arriving molecule on a metal is assumed not to return. The rate includes the wait for a molecule, so it can't exceed the collisions, and methods that all reach that limit may still differ on the barrier. Tunnelling, other conformers and a weakly bound molecule's free gliding are left out, so the spread isn't the whole error. These are single steps on an ideal face, and not rates of growth.", "celsius": [150, 250, 350], "pressures_Pa": {"precursor": 10, "inhibitor": 100, "co-reactant": 100}}, "surfaces": {"Mo(110)": {"is": "bare Mo(110)", "work_function_eV": {"r²SCAN+rVV10": 4.74}}, "Si₃N₄": {"is": "amorphous Si₃N₄ with 4.3 NH₂ and 4.3 NH per nm²", "note": "This is one patch of 1.2 nm² of one glass, whose sites differ from each other and from other patches'. Its top has tetrahedra that share an edge, which may be unusually reactive.", "slab's_band_edges_from_the_vacuum_eV": {"r²SCAN+rVV10": {"highest_filled": -4.53, "lowest_empty": -0.76}, "HSE06-D3(BJ)": {"highest_filled": -5.15, "lowest_empty": -0.75}}}}, "precursor_on_the_clean_surfaces": {"Mo(110)": {"cell": "1.12 nm², 64 atoms before the gas, 3×3 k-points and 540 eV", "doubts": ["Some of these results are doubtful; see the notes after them."], "whole_molecule": {"held_by": "9 bonds between its C and the face's Mo, 4 bonds between its Mo and the face's Mo and 5 bonds between its O and the face's Mo", "shortest_distances_Å": {"its C to the face's Mo": 2.02, "its Mo to the face's Mo": 2.69, "its O to the face's Mo": 2.12}, "its_most_stretched_bond": "Mo–C, by 22%", "bader_charge_of_the_bound_molecule_e": -3.18, "binding_energy_eV": {"r²SCAN+rVV10": -5.35, "rev-vdW-DF2": -4.77, "optB88-vdW": -4.51, "spread": "0.84 eV (16%)"}, "vibrations": "calculated", "desorption": {"log10_prefactor_per_second_at_250_C": 20.0, "log10_rate_constant_per_second": {"r²SCAN+rVV10": [-44.3, -32.0, -23.7], "rev-vdW-DF2": [-37.4, -26.4, -19.0], "optB88-vdW": [-34.3, -23.9, -16.9], "spread": [10.0, 8.1, 6.8]}}}, "fastest_reaction_by_r²SCAN+rVV10_at_250_C": {"equation": "Mo(CO)₆ → Mo(CO)₅* + CO*", "doubts": ["Some of these results are doubtful; see the notes after them."], "sort": "scission of its Mo–CO bond", "lengths_at_its_top_Å": {"Mo–C, parting": 2.7}, "bader_charge_of_the_gas's_atoms_at_its_end_e": -3.06, "barrier_eV": {"r²SCAN+rVV10": 0.04, "rev-vdW-DF2": 0.15, "optB88-vdW": 0.19, "spread": "0.15 eV"}, "top_eV": {"r²SCAN+rVV10": -5.31, "rev-vdW-DF2": -4.62, "optB88-vdW": -4.32, "spread": "0.99 eV (19%)"}, "reaction_energy_eV": {"r²SCAN+rVV10": -5.92, "rev-vdW-DF2": -5.3, "optB88-vdW": -5.03, "spread": "0.89 eV (15%)"}, "vibrations": "calculated", "log10_prefactor_per_second_at_250_C": 12.5, "notes_on_the_results": {"doubts": ["One of its bonds parts where no saddle was located, so its saddle is that of another stage.", "Its reaction energy is that of a lower form of the product, to which no way was calculated."]}}, "log10_rate_of_the_fastest_reaction_per_site_per_second": {"r²SCAN+rVV10": [4.2, 4.1, 4.1], "rev-vdW-DF2": [4.2, 4.1, 4.1], "optB88-vdW": [4.2, 4.1, 4.1], "spread": [0.0, 0.0, 0.0]}, "notes_on_the_results": {"doubts": ["The bound molecule has a bond far longer than in the gas (Mo–C, by 22%), so it's only loosely called whole."]}}, "Si₃N₄": {"cell": "1.16 nm², 105 atoms before the gas, 1×1 k-points and 540 eV", "whole_molecule": {"held_by": "1 hydrogen bond between its O and the face's H", "shortest_distances_Å": {"its O to the face's H": 2.25}, "bader_charge_of_the_bound_molecule_e": -0.04, "binding_energy_eV": {"r²SCAN+rVV10": -0.55, "rev-vdW-DF2": -0.41, "optB88-vdW": -0.62, "HSE06-D3(BJ)": -0.67, "ωB97M-V": -0.6, "spread": "0.26 eV (47%)"}, "vibrations": "calculated", "desorption": {"log10_prefactor_per_second_at_250_C": 16.8, "log10_rate_constant_per_second": {"r²SCAN+rVV10": [11.6, 12.6, "at once"], "rev-vdW-DF2": ["at once", "at once", "at once"], "optB88-vdW": [10.7, 11.9, 12.7], "HSE06-D3(BJ)": [10.1, 11.4, 12.3], "ωB97M-V": [10.9, 12.1, 12.8]}}}, "fastest_reaction_by_r²SCAN+rVV10_at_250_C": {"equation": "Mo(CO)₆ → Mo(CO)₅* + CO", "sort": "loss of its CO to the gas", "lengths_at_its_top_Å": {"Mo–C, parting": 2.66, "Mo–N, forming": 2.89}, "barrier_eV": {"r²SCAN+rVV10": 1.09, "rev-vdW-DF2": 1.07, "optB88-vdW": 1.05, "HSE06-D3(BJ)": 1.16, "ωB97M-V": 1.17, "spread": "0.12 eV (11%)"}, "top_eV": {"r²SCAN+rVV10": 0.54, "rev-vdW-DF2": 0.66, "optB88-vdW": 0.43, "HSE06-D3(BJ)": 0.49, "ωB97M-V": 0.57, "spread": "0.23 eV (43%)"}, "reaction_energy_with_the_by_product_in_the_gas_eV": {"r²SCAN+rVV10": -0.04, "rev-vdW-DF2": 0.04, "optB88-vdW": -0.15, "HSE06-D3(BJ)": -0.2, "ωB97M-V": -0.19, "spread": "0.24 eV"}, "desorption_barrier_of_the_by_product_eV": {"r²SCAN+rVV10": 0.32, "rev-vdW-DF2": 0.29, "optB88-vdW": 0.37, "HSE06-D3(BJ)": 0.35, "ωB97M-V": 0.32, "spread": "0.08 eV (25%)"}, "vibrations": "calculated", "log10_prefactor_per_second_at_250_C": 12.6}, "log10_rate_of_the_fastest_reaction_per_site_per_second": {"r²SCAN+rVV10": [-7.6, -6.2, -5.2], "rev-vdW-DF2": [-9.0, -7.4, -6.2], "optB88-vdW": [-6.2, -5.1, -4.3], "HSE06-D3(BJ)": [-6.9, -5.7, -4.8], "ωB97M-V": [-7.9, -6.4, -5.4], "spread": [2.8, 2.3, 1.9]}, "other_reactions": [{"equation": "Mo(CO)₆ → MoC₆O₆(NH₂)*, with what it took from the face in brackets", "doubts": ["Some of these results are doubtful; see the notes after them."], "r²SCAN+rVV10": {"reaction_energy_eV": -0.6}, "notes_on_the_results": {"doubts": ["Its reaction energy is that of a lower form of the product, to which no way was calculated."]}}]}}, "inhibitor_on_the_clean_surfaces": {"Mo(110)": {"cell": "1.12 nm², 64 atoms before the gas, 3×3 k-points and 540 eV", "whole_molecule": {"held_by": "1 bond between its O and the face's Mo and 12 bonds between its C and the face's Mo", "shortest_distances_Å": {"its O to the face's Mo": 1.98, "its C to the face's Mo": 2.17}, "its_most_stretched_bond": "O–C, by 12%", "bader_charge_of_the_bound_molecule_e": -1.69, "binding_energy_eV": {"r²SCAN+rVV10": -4.69, "rev-vdW-DF2": -4.22, "optB88-vdW": -3.94, "spread": "0.75 eV (16%)"}, "vibrations": "calculated", "desorption": {"log10_prefactor_per_second_at_250_C": 19.7, "log10_rate_constant_per_second": {"r²SCAN+rVV10": [-36.7, -25.9, -18.6], "rev-vdW-DF2": [-31.1, -21.3, -14.8], "optB88-vdW": [-27.8, -18.7, -12.6], "spread": [8.9, 7.2, 6.0]}}}, "fastest_reaction_by_r²SCAN+rVV10_at_250_C": {"equation": "benzaldehyde → C₇H₅O* + H*, by C–H scission", "doubts": ["Some of these results are doubtful; see the notes after them."], "sort": "scission of one of its C–H bonds", "lengths_at_its_top_Å": {"C–H, parting": 1.69}, "bader_charge_of_the_gas's_atoms_at_its_end_e": -2.41, "barrier_eV": {"r²SCAN+rVV10": 0.72, "rev-vdW-DF2": 0.66, "optB88-vdW": 0.7, "spread": "0.06 eV (8%)"}, "top_eV": {"r²SCAN+rVV10": -3.97, "rev-vdW-DF2": -3.55, "optB88-vdW": -3.24, "spread": "0.73 eV (18%)"}, "reaction_energy_eV": {"r²SCAN+rVV10": -4.93, "rev-vdW-DF2": -4.43, "optB88-vdW": -4.14, "spread": "0.79 eV (16%)"}, "vibrations": "calculated", "log10_prefactor_per_second_at_250_C": 13.0, "notes_on_the_results": {"doubts": ["By r²SCAN+rVV10 at 250 °C its H could return within a second, so its rate holds only if that H is carried off.", "Its reaction energy is that of a lower form of the product, to which no way was calculated."]}}, "log10_rate_of_the_fastest_reaction_per_site_per_second": {"r²SCAN+rVV10": [5.3, 5.3, 5.3], "rev-vdW-DF2": [5.4, 5.3, 5.3], "optB88-vdW": [5.3, 5.3, 5.3], "spread": [0.1, 0.0, 0.0]}}, "Si₃N₄": {"cell": "1.16 nm², 105 atoms before the gas, 1×1 k-points and 540 eV", "whole_molecule": {"held_by": "1 hydrogen bond between its O and the face's H", "shortest_distances_Å": {"its O to the face's H": 2.09}, "bader_charge_of_the_bound_molecule_e": -0.05, "binding_energy_eV": {"r²SCAN+rVV10": -0.83, "rev-vdW-DF2": -0.73, "optB88-vdW": -0.89, "HSE06-D3(BJ)": -0.89, "ωB97M-V": -0.85, "spread": "0.16 eV (19%)"}, "vibrations": "calculated", "desorption": {"log10_prefactor_per_second_at_250_C": 17.2, "log10_rate_constant_per_second": {"r²SCAN+rVV10": [8.7, 10.3, 11.4], "rev-vdW-DF2": [9.9, 11.3, 12.3], "optB88-vdW": [8.0, 9.8, 11.0], "HSE06-D3(BJ)": [8.0, 9.8, 11.0], "ωB97M-V": [8.5, 10.2, 11.3], "spread": [1.9, 1.5, 1.3]}}}, "fastest_reaction_by_r²SCAN+rVV10_at_250_C": {"equation": "benzaldehyde → C₇H₆O*, with new covalent bonds", "doubts": ["Some of these results are doubtful; see the notes after them."], "sort": "a reaction in which the face's Si–N bond parts", "lengths_at_its_top_Å": {"Si–N, parting": 1.84, "O–Si, forming": 2.38, "C–N, forming": 1.65}, "bader_charge_of_the_gas's_atoms_at_its_end_e": -0.48, "barrier_eV": {"r²SCAN+rVV10": 1.16, "rev-vdW-DF2": 1.11, "optB88-vdW": 1.23, "HSE06-D3(BJ)": 1.21, "ωB97M-V": 1.21, "spread": "0.12 eV (10%)"}, "top_eV": {"r²SCAN+rVV10": 0.33, "rev-vdW-DF2": 0.38, "optB88-vdW": 0.34, "HSE06-D3(BJ)": 0.32, "ωB97M-V": 0.36, "spread": "0.06 eV (18%)"}, "reaction_energy_eV": {"r²SCAN+rVV10": -1.45, "rev-vdW-DF2": -1.25, "optB88-vdW": -1.35, "HSE06-D3(BJ)": -1.54, "ωB97M-V": -1.54, "spread": "0.29 eV (20%)"}, "vibrations": "calculated", "log10_prefactor_per_second_at_250_C": 11.1, "notes_on_the_results": {"doubts": ["Its reaction energy is that of a lower form of the product, to which no way was calculated."]}}, "log10_rate_of_the_fastest_reaction_per_site_per_second": {"r²SCAN+rVV10": [-4.7], "rev-vdW-DF2": [-5.6, -5.7, -6.0], "optB88-vdW": [-5.2, -5.3], "HSE06-D3(BJ)": [-3.5, -3.8, -4.5], "ωB97M-V": [-6.0, -5.3, -4.7]}, "other_reactions": [{"equation": "N–H* + benzaldehyde → N–(benzaldehyde·H)*", "r²SCAN+rVV10": {"reaction_energy_eV": -1.02}, "notes_on_the_results": {"doubts": ["At 250 °C its product mostly falls back."]}}, {"equation": "NH₂* + benzaldehyde → N=C₇H₆* + H₂O", "doubts": ["Some of these results are doubtful; see the notes after them."], "r²SCAN+rVV10": {"top_eV": 0.79, "reaction_energy_with_the_by_product_in_the_gas_eV": -0.1}, "notes_on_the_results": {"doubts": ["Its saddle is very loose, or another motion's."]}}]}}, "inhibitor_layers": {"Mo(110)": {"form": "a layer of C₇H₅O from benzaldehyde, held by O–Mo and C–Mo bonds (benzaldehyde → C₇H₅O* + ½ H₂)", "molecules_in_the_cell": 3, "molecules_per_nm2": 2.0, "height_Å": 2.9, "bonds_to_the_face": {"O–Mo": {"for_each_molecule": 1.7, "mean_Å": 2.14}, "C–Mo": {"for_each_molecule": 12.0, "mean_Å": 2.42}}, "share_of_the_face_hidden_from_above": 0.8, "widest_opening_from_above_Å": 2.3, "widest_opening_with_one_missing_Å": 6.7, "energy_of_adding_the_first_eV": {"r²SCAN+rVV10": -4.05, "rev-vdW-DF2": -3.75, "optB88-vdW": -3.48, "spread": "0.57 eV (14%)"}, "loss_by_H₂": {"equation": "C₇H₅O* + H₂ → benzaldehyde + H*", "doubts": ["Some of these results are doubtful; see the notes after them."], "top_eV": {"r²SCAN+rVV10": -0.08, "rev-vdW-DF2": -0.02, "optB88-vdW": -0.02, "spread": "0.06 eV"}, "note": "In r²SCAN+rVV10 its top is crossed far faster than this, and the rate is set by the escape of what leaves.", "reaction_energy_with_the_by_product_adsorbed_eV": {"r²SCAN+rVV10": -1.15, "rev-vdW-DF2": -0.95, "optB88-vdW": -0.88, "spread": "0.27 eV (23%)"}, "reaction_energy_with_the_by_product_in_the_gas_eV": {"r²SCAN+rVV10": 2.92, "rev-vdW-DF2": 2.67, "optB88-vdW": 2.51, "spread": "0.41 eV (14%)"}, "vibrations": "calculated", "log10_rate_per_molecule_per_second": {"r²SCAN+rVV10": [-30.3, -20.7, -14.8], "rev-vdW-DF2": [-25.3, -17.0, -12.6], "optB88-vdW": [-22.6, -15.4, -11.3], "spread": [7.7, 5.3, 3.5]}, "notes_on_the_results": {"doubts": ["Its path passes through a minimum at -1.14 eV in r²SCAN+rVV10, and its rate includes the wait there, with another state's vibrations standing in for that minimum's.", "One of its bonds parts where no saddle was located, so its saddle is that of another stage.", "Its saddle is very loose, or another motion's."]}}}, "Si₃N₄": {"form": "a layer of C₇H₇O from benzaldehyde, held by C–N bonds, in place of some of the face's H (benzaldehyde + H* → C₇H₇O*)", "molecules_in_the_cell": 5, "molecules_per_nm2": 4.3, "height_Å": 5.8, "bonds_to_the_face": {"C–N": {"for_each_molecule": 1.0, "mean_Å": 1.44}}, "hydrogen_bonds": {"the face's N–H to its O": {"for_each_molecule": 0.4, "mean_Å": 2.0}, "its O–H to the face's N": {"for_each_molecule": 0.4, "mean_Å": 1.89}}, "share_of_the_face_hidden_from_above": 0.97, "widest_opening_from_above_Å": 1.0, "widest_opening_with_one_missing_Å": 2.8, "face's_protons_left_in_the_cell": {"N–H": 10}, "energy_of_adding_the_first_eV": {"r²SCAN+rVV10": -1.0, "rev-vdW-DF2": -0.89, "optB88-vdW": -0.98, "HSE06-D3(BJ)": -1.19, "ωB97M-V": -1.1, "spread": "0.30 eV (30%)"}, "notes_on_the_results": {"doubts": ["By r²SCAN+rVV10 this form wouldn't be taken up in 100 s at 100 Pa and then stay for a second, between 100 and 300 °C, so the layer may not form."]}}}, "precursor_on_a_full_layer": {"Mo(110)": {"cell": "1.54 nm², with 127 atoms in the slab and its layer, 2×2 k-points and a cutoff of 540 eV", "whole_molecule": {"held_by": "bonding of its O to the face's Mo", "shortest_distances_Å": {"its O to the face's Mo": 2.25}, "height_of_its_Mo_above_the_undisturbed_layer's_highest_heavy_atom_Å": 2.9, "bader_charge_of_the_bound_molecule_e": -0.15, "binding_energy_eV": {"r²SCAN+rVV10": -0.79, "rev-vdW-DF2": -0.54, "optB88-vdW": -0.74, "spread": "0.25 eV (32%)"}, "vibrations": "estimated", "desorption": {"log10_prefactor_per_second_at_250_C": 17.3, "log10_rate_constant_per_second": {"r²SCAN+rVV10": [8.3, 10.0, 11.2], "rev-vdW-DF2": [11.2, 12.4, "at once"], "optB88-vdW": [8.9, 10.5, 11.6], "spread": [2.9, 2.4, null]}}}, "fastest_reaction_by_r²SCAN+rVV10_at_250_C": {"equation": "[C₇H₅O]* + Mo(CO)₆ → [C₇H₅O]Mo(CO)₅* + CO, where the inhibitor's group is in square brackets", "doubts": ["Some of these results are doubtful; see the notes after them."], "sort": "an attack at a lone pair of the inhibitor's O", "reaction_energy_with_the_by_product_in_the_gas_eV": {"r²SCAN+rVV10": 0.19, "rev-vdW-DF2": 0.33, "optB88-vdW": 0.12, "spread": "0.21 eV (111%)"}, "desorption_barrier_of_the_by_product_eV": {"r²SCAN+rVV10": 1.54, "rev-vdW-DF2": 1.4, "optB88-vdW": 1.37, "spread": "0.17 eV (11%)"}, "vibrations": "estimated", "notes_on_the_results": {"doubts": ["No barrier was found on the path to its product.", "That nothing hinders its way from the gas is the learned potential's finding alone."]}}, "log10_rate_of_the_fastest_reaction_per_site_per_second": {"r²SCAN+rVV10": [1.8, 0.8, 0.9], "rev-vdW-DF2": [-0.9, -0.5, -0.2], "optB88-vdW": [1.5, 1.5, 1.5], "spread": [2.7, 2.0, 1.7]}}, "Si₃N₄": "It wasn't calculated, since this layer isn't shown to stay at any of these temperatures, by any of the methods."}, "precursor_on_a_layer_with_one_molecule_missing": {"Mo(110)": {"cell": "1.54 nm², with 114 atoms in the slab and its layer, 2×2 k-points and a cutoff of 540 eV", "doubts": ["Some of these results are doubtful; see the notes after them."], "not_searched": ["No further reaction was searched, since in the learned potential the precursor reacts freely with the face itself."], "whole_molecule": {"held_by": "bonding of its C to the face's Mo, bonding of its Mo to the face's Mo and bonding of its O to the face's Mo", "shortest_distances_Å": {"its C to the face's Mo": 2.06}, "height_of_its_Mo_above_the_undisturbed_layer's_highest_heavy_atom_Å": 0.0, "bader_charge_of_the_bound_molecule_e": -3.24, "binding_energy_eV": {"r²SCAN+rVV10": -5.12, "rev-vdW-DF2": -4.49, "optB88-vdW": -4.23, "spread": "0.89 eV (17%)"}, "vibrations": "estimated", "desorption": {"log10_prefactor_per_second_at_250_C": 19.6, "log10_rate_constant_per_second": {"r²SCAN+rVV10": [-40.8, -29.2, -21.4], "rev-vdW-DF2": [-33.4, -23.2, -16.4], "optB88-vdW": [-30.3, -20.7, -14.3], "spread": [10.5, 8.5, 7.1]}}}, "fastest_reaction_by_r²SCAN+rVV10_at_250_C": {"equation": "Mo(CO)₆ → its products* (Mo–C parted)", "doubts": ["Some of these results are doubtful; see the notes after them."], "sort": "the reaction of a pose as DFT relaxed it", "reaction_energy_eV": {"r²SCAN+rVV10": -6.27, "rev-vdW-DF2": -5.52, "optB88-vdW": -5.17, "spread": "1.10 eV (18%)"}, "vibrations": "estimated", "notes_on_the_results": {"doubts": ["No barrier was found on the path to its product, so its rate is an upper limit.", "That nothing hinders its way from the gas is the learned potential's finding alone."]}}, "log10_rate_of_the_fastest_reaction_per_site_per_second": {"r²SCAN+rVV10": [4.2, 4.2, 4.1], "rev-vdW-DF2": [4.2, 4.2, 4.1], "optB88-vdW": [4.2, 4.2, 4.1], "spread": [0.0, 0.0, 0.0]}, "notes_on_the_results": {"doubts": ["It counts as whole here, but has taken so much charge from the surface that it has all but reacted."]}}, "Si₃N₄": "It wasn't calculated, since this layer isn't shown to stay at any of these temperatures, by any of the methods."}, "comparison": {"about": "These are calculated steps on ideal slabs, and no forecast of whether or where a film grows, even where the methods agree. A rule that we built on such steps called 22 of 50 published cases of selective deposition rightly (44%), where always saying “no selectivity” gets 25. What follows comes from the same states as the rates above. The precursor's uptake is how often an empty site gains it for at least a second. Where the bound molecule stays that long, every collision is assumed to count, less any that a calculated saddle before that state turns back. Otherwise it's the collisions times the chance of its likeliest reaction that leaves its central atom there. It has a range where a product can fall back or carry that atom off, or where the whole molecule, if it ignored its neighbours, would fill most sites but leaves within a second, as the further step that uses that state up takes a second or no time. Where r²SCAN+rVV10 has a by-product leave within that second, its calculated exit is the further step, and gives no range. By our own criterion the inhibitor stays where a lone molecule takes the layer's form within 100 s at 100 Pa, and then can't return to the gas within a second. A form that loses an H to a metal, or an acidic one to a bare metallic nitride's N or a metal's adsorbed O (whose hop to the metal is assumed), stays instead unless it's over 0.2 eV uphill in free energy, with that H adsorbed or gone as H₂ at 0.1 Pa, and always where we lack the H's energy. The layer is then taken to be complete, unless heat removes one of its molecules, or takes one over the top of a scission on a metal (other than a β hydrogen's), within a second, which may only thin it, and the precursor then has no rate. Nor has it where a form that wouldn't last crosses such a top, or loses one of two fragments other than H, sooner than it returns to the gas. Otherwise, where no form stays the surface is taken to be clean, though a few molecules may still break there, and where only another form does, whose layer wasn't calculated, the precursor has no rate. A layer is full by our own cut-off on what a further molecule gains, and a missing molecule's site is as it was before the inhibitor came. Further bonds, cross-links and reactions of a molecule's leftover ligands are left out, and only a few sorts of loss were searched. A form that has given off a by-product is assumed not to return, though on a hydroxylated oxide it might, by taking a neighbouring OH's proton.", "the_inhibitor's_fate": {"Mo(110)": {"note": "These leave out its decomposition, which has no calculated rate.", "r²SCAN+rVV10": ["stays unless it decomposes", "stays unless it decomposes", "stays unless it decomposes"], "rev-vdW-DF2": ["stays unless it decomposes", "stays unless it decomposes", "stays unless it decomposes"], "optB88-vdW": ["stays unless it decomposes", "stays unless it decomposes", "stays unless it decomposes"]}, "Si₃N₄": {"r²SCAN+rVV10": ["reacts too slowly to stay", "doesn't stay", "doesn't stay"], "rev-vdW-DF2": ["reacts too slowly to stay", "doesn't stay", "doesn't stay"], "optB88-vdW": ["reacts too slowly to stay", "doesn't stay", "doesn't stay"], "ωB97M-V": ["reacts too slowly to stay", "reacts too slowly to stay", "doesn't stay"]}}, "log10_of_the_precursor's_uptake_on_Mo(110)_over_that_on_Si₃N₄": {"without the inhibitor": {"r²SCAN+rVV10": [11.8, 10.3, 9.3], "rev-vdW-DF2": [13.2, 11.5, 10.3], "optB88-vdW": [10.4, 9.2, 8.4], "spread": [2.8, 2.3, 1.9]}}, "at_250_C": {"the inhibitor": "By r²SCAN+rVV10, on Mo(110) the inhibitor stays unless it decomposes, and on Si₃N₄ it doesn't stay. On Mo(110) one more molecule would still lower the free energy, by about 1.2 eV, so a real layer is probably denser, and may block better. On Mo(110) no rate is given for the layer's loss by heat. The film's own surface is like Mo(110), so in this model further doses of the inhibitor would fare on the film as they do there.", "without the inhibitor": "By r²SCAN+rVV10, on Mo(110) the precursor binds by 5.4 eV and stays, and is assumed to be taken up at every collision, which is an upper limit, as any barrier on its way in is left out. On Mo(110) its bound state already has a bond far longer than in the gas, and so is partly reacted. On Si₃N₄ the precursor is taken up by reacting (Mo(CO)₆ → Mo(CO)₅* + CO), at about 10^-6 s⁻¹. Its calculated uptake is at least tenfold faster on Mo(110) by all 3 methods."}}, "run_times": {"about": "Measured hours of all the calculations that this pair draws on, most of which other records share. A card is a GPU.", "programs": ["dft", "dft", "PET-MAD-S 1.6.0", "simple-dftd3 1.7"], "r²SCAN+rVV10": {"core_hours": 1013.89, "card_hours": 0.15}, "rev-vdW-DF2": {"core_hours": 129.3}, "optB88-vdW": {"core_hours": 120.04}, "HSE06-D3(BJ)": {"core_hours": 6.22, "card_hours": 0.1}, "ωB97M-V": {"core_hours": 15.26, "card_hours": 0.19}, "searches, and other runs": {"core_hours": 364.31, "card_hours": 0.27}}}